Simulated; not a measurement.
{"formula": "TiCoSb", "space_group": "F-43m", "property": "the elastic constants, and the bulk, shear and Young's moduli", "method": {"name": "small strains, starting from the crystal as relaxed in AM05", "program": "VASP 6.6.1", "run_in": "AM05", "as_run": ["VASP strained the relaxed crystal, in AM05."], "in_general": "The cell is strained slightly along each independent direction, its atoms are relaxed, and the elastic constants are read from the stresses, in the ground state's own method and magnetic order. The moduli are Hill's means for a dense polycrystal at 0 K. They say how a perfect crystal gives at first, and nothing of when it yields or breaks. Our DFT code, VASP or ABINIT gives the forces and stresses, and our own scripts fit the constants to them. Outside our DFT code they also relax the atoms, and they correct VASP's stress for its cutoff."}, "notes": ["VASP strained the relaxed crystal, in AM05."], "structure": {"cell": {"a": 5.813}, "sites": [["Ti", "4a", 0, 0, 0], ["Co", "4c", 0.25, 0.25, 0.25], ["Sb", "4b", 0.5, 0.5, 0.5]], "relaxed_in": "AM05", "starting_structure": "a calculated one from the Materials Project"}, "values": {"bulk_modulus_in_GPa": 157, "shear_modulus_in_GPa": 83, "Young's_modulus_in_GPa": 211}, "notes_on_the_results": {"notes": ["Elastic constants in GPa (atoms relaxed under strains of about 1%): C₁₁ = 288, C₁₂ = 91.3, C₄₄ = 73.8.", "A polycrystal, by Hill's mean: bulk modulus 157 GPa, shear modulus 82.8 GPa, Young's modulus 211 GPa, Poisson's ratio 0.28."]}, "run_times": {"this_calculation": ["The learned potential PET-OMat, finite-difference Hessian to precondition DFT's relaxation, 2 runs (3 atoms): 9 s each on 4 vCPUs (AMD EPYC).", "VASP, AM05 relaxation in a fixed cell for the elastic constants, 2 runs (3 atoms, 7×7×7 k-mesh, 3 steps): 39 to 62 s each on 16 vCPUs (AMD EPYC).", "Together these used 28 vCPU-minutes."]}}